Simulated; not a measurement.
{"formula": "Zr2Ta4Ga3C3", "space_group": "C2/c", "property": "relaxed structure and formation energy", "method": {"name": "r²SCAN", "program": "dft", "known_error": "On alloys and other crystals with few anions or none in our tests, it missed measured formation enthalpies by 0.05 eV per atom and volumes by 1.5% on average. Its competing phases and elements may have used any of our builds. Put on one zero, their energies agreed within 0.13 meV per atom in nine of ten, but about one magnetic run in fifty ended in another state."}, "notes": ["A learned potential took the relaxation's first steps, and DFT finished it. No distortion of lower symmetry was looked for, except any that an order of spins or orbitals brings, so the crystal may be unstable against one.", "The values with spin–orbit coupling rest on a further run, with no atom moved. All the others leave it out.", "The hull is built from a list of measured and predicted phases of these elements, in the same method. Most of those were relaxed by a learned potential and then loosely by DFT, which in a few left the potential's cell as it was.", "In our tests the cohesive energies of 22 transition metals missed by 0.4 eV per atom on average, and a compound carries its elements' errors in proportion.", "The states at the Fermi level are averaged over about 0.1 eV.", "A label such as Ta1 counts that element's sites, in the structure's order.", "The formation energy is relative to ω-Zr (lower in r²SCAN than its usual form), bcc Ta, α-Ga and graphite.", "Our list of phases has no other structure of this formula, so none was compared."], "values": {"formation_energy_eV_per_atom": -0.716, "energy_above_hull_meV_per_atom": 0, "cohesive_energy_eV_per_atom": 6.93, "band_gap_eV": 0.0, "states_at_fermi_level_per_eV_per_atom": 0.28, "unenhanced_sommerfeld_coefficient_mJ_per_K2_per_mol_of_atoms": 0.66, "density_g_per_cm3": 10.69, "volume_Å3_per_atom": 14.91, "magnetic_order": "none", "formation_energy_with_spin_orbit_eV_per_atom": -0.718, "band_gap_with_spin_orbit_eV": 0.0, "states_at_fermi_level_with_spin_orbit_per_eV_per_atom": 0.26, "dimensions_of_bonding": 3, "is_polar": false, "nearest_neighbours_Å": {"Ta–C": 2.15, "Zr–C": 2.32, "Ta–Ga": 2.8}, "neighbours": {"Zr": "3 C (2 at 2.32 and 1 at 2.34 Å), 3 Ga (1 at 2.97, 1 at 2.98 and 1 at 2.99 Å), 8 Ta at 3.12 to 3.21 Å and 1 Zr at 3.34 Å", "Ta1 and Ta2": "3 C at 2.15 to 2.19 Å, 3 Ga at 2.80 to 2.83 Å, 5 Ta at 2.99 to 3.20 Å and 4 Zr at 3.12 to 3.21 Å", "Ga1 and Ga2": "4 Ta at 2.80 to 2.83 Å, 4 Ga at 2.90 to 2.91 Å and 2 Zr at 2.97 to 2.99 Å", "C1 and C2": "4 Ta at 2.15 to 2.19 Å and 2 Zr at 2.32 to 2.34 Å [CTa₄Zr₂ octahedron, angles 86 to 95°]"}, "lowest_mixture_of_other_formulas": [{"formula": "ZrGa2", "space_group": "Imma", "share_of_atoms": 0.375, "formation_energy_eV_per_atom": -0.642, "structure_is_from": "our own calculations"}, {"formula": "Ta2C", "space_group": "P-3m1", "share_of_atoms": 0.312, "formation_energy_eV_per_atom": -0.698, "structure_is_from": "the Materials Project"}, {"formula": "ZrTaC2", "space_group": "R-3m", "share_of_atoms": 0.167, "formation_energy_eV_per_atom": -0.897, "structure_is_from": "the Materials Project"}, {"formula": "Ta4C3", "space_group": "R-3m", "share_of_atoms": 0.146, "formation_energy_eV_per_atom": -0.715, "structure_is_from": "our own calculations"}], "energy_above_that_mixture_meV_per_atom": -3}, "structure": {"cell": {"a": 9.516, "b": 5.49, "c": 14.074, "beta": 103.24}, "sites": [["Zr", "8f", 0.0456, 0.0814, 0.8967], ["Ta", "8f", 0.112, 0.4099, 0.0851], ["Ta", "8f", 0.2244, 0.4197, 0.4149], ["Ga", "4e", 0, 0.5159, 0.25], ["Ga", "8f", 0.2011, 0.1163, 0.2518], ["C", "4c", 0.25, 0.25, 0], ["C", "8f", 0.0845, 0.2531, 0.4999]], "relaxed_in": "r²SCAN", "before_relaxation": {"source": "a calculated one from the Open Quantum Materials Database", "space_group": "C2/c", "cell": {"a": 9.557, "b": 5.511, "c": 14.177, "beta": 103.21}, "sites": [["Zr", "8f", 0.0463, 0.0814, 0.898], ["Ta", "8f", 0.1121, 0.4103, 0.0851], ["Ta", "8f", 0.2242, 0.4195, 0.4149], ["Ga", "4e", 0, 0.5234, 0.25], ["Ga", "8f", 0.1971, 0.1124, 0.2517], ["C", "4c", 0.25, 0.25, 0], ["C", "8f", 0.0846, 0.2537, 0.5]]}}, "notes_on_the_results": {"notes": ["Through its 3 C, Zr shares edges with 1 Zr and 2 Ta, and corners with 1 Zr (Zr–C–Zr 180°) and 8 Ta. Through its 3 C, each Ta shares edges with 1 Zr and 2 Ta, and corners with 4 Zr and 5 Ta (Ta–C–Ta 92 to 180°). That count leaves out Ga.", "The ZrGa₂ in the mixture lies 26 meV per atom below a measured form, which is in space group Cmmm (COD 1522709).", "No lower state came from starting with parallel spins."]}, "run_times": {"relaxation_and_ground_state": ["The learned potential PET-MAD, first guess at the structure, which DFT may not use (24 atoms): 13 s on 4 vCPUs (AMD EPYC).", "r²SCAN single point, 5 runs (24 atoms): from 10 s (98 k-points, light settings) to 17 s (243 k-points) on 16 vCPUs, summing to 71 s.", "r²SCAN relaxation (24 atoms, 120 k-points, 5 steps): 24 s on 16 vCPUs (AMD EPYC).", "r²SCAN single point with band energies (24 atoms, 144 k-points, bands at 164 k-points): 38 s on 16 vCPUs (AMD EPYC).", "r²SCAN single point with density of states (24 atoms, 54 k-points, 432-point k-mesh for the density of states): 21 s on 16 vCPUs (AMD EPYC).", "r²SCAN+SOC single point with density of states (24 atoms, 54 k-points, 432-point k-mesh for the density of states): 75 s on 16 vCPUs (AMD EPYC).", "Together these used 62 vCPU-minutes."]}}